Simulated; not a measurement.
{"material": "amorphous Hf₀.₈Al₀.₂O₁.₉ on GaAs", "family": "amorphous insulators on silicon, germanium and other cubic channels", "design": {"channel": "GaAs", "host": "Hf", "guest": "Al", "share": 0.2, "nitrogen": 0}, "what": "one periodic stack of amorphous Hf₀.₈Al₀.₂O₁.₉ and GaAs(001), with two interfaces", "formula": "Al8Ga48Hf32As40O88", "method": "A stack is periodic, with two abrupt interfaces on GaAs(001), and has no native oxide, interlayer, hydrogen or fixed charge. Both of the channel's faces end in Ga. The insulator has just enough extra anions to take the electrons of the faces' cut bonds. The insulator was melted and quenched between the faces by the learned potential PET-MAD, with every mass set to 25 u, under restraints that keep the channel whole, its back bonds free of anions, the anions apart and the film unpolarised. Then r²SCAN relaxed it for up to about eight steps at one k-point, with the channel's inner planes held, and lined up the two sides by the potentials at their atoms. The insulator's edges are medians over 6 cells of the glass alone, which PET-MAD quenched and r²SCAN relaxed. They are from PBE0 with 1/ε∞ of exact exchange, in one snapshot of PET-MAD's zero-point and 300 K vibrations. The channel's edges are HSE06's at r²SCAN's lattice, with the valence edge raised as spin–orbit coupling raises r²SCAN's. The code is our DFT code, but for the channel's lattice and spin–orbit shift and the glass's ε∞, which are VASP's.", "check_against_measurements": {"summary": "This method failed its check, against internal photoemission from one group on 12 channels and photoemission from seven groups on silicon. Between channels, a change in the insulator's conduction edge over the channel's valence edge was 0.68 eV off (root mean square), where 0.5 was allowed and predicting no change gives 0.70. A change of insulator was 0.69 eV off for electrons, against 0.64, and 0.87 for holes, against 0.92. Without silica, both were about twice as far off as predicting no change. Against internal photoemission, the conduction edges of insulators other than silica lay 0.5 eV too low on silicon, on average, and 0.5 eV too high on germanium. Barriers for holes were 0.7 eV too high on average, and Al₂O₃'s and HfO₂'s on silicon 0.9 to 2.3 eV too high. Nine of the alloy channels weren't compared, SiGe among them. The channel's gap, which the barrier for electrons subtracts, is unchecked, as are the density, the permittivity and the bonds.", "properties": {}}, "caveats": ["The potential feels no long-range field, and it sets where the ions near the interface end up, and so the interface's dipole. Melting eight pairs again in r²SCAN moved their mean barriers by up to 0.7 eV, and the standard errors leave that out.", "A stack has a gap if r²SCAN gives it over 0.3 eV at its one k-point. The others are averaged in, and the mean is unsound if they are the majority.", "By our own rule, a cell is partly crystallised if its cations' strongest Bragg peak is over half a perfect crystal's. Glassy ones have 0.15 to 0.4 of it, and some lie between.", "The hybrid's gaps of these glasses can miss those of real films by about 2 eV either way. Silica's is 9.9 eV against a measured 8.9 (Afanas'ev and Stesmans, 2000)."], "this_stack": {"electron_barrier_ev": 2.374, "hole_barrier_ev": 2.784, "r2scan_gap_at_one_k_point_ev": 1.744}, "mean_of_all_stacks": {"electron_barrier_ev": 2.229, "hole_barrier_ev": 2.929, "percent_with_a_gap": 100.0}, "partly_crystallised": false, "strongest_bragg_peak_of_the_cations": 0.226, "mean_atom_of_the_channel_faces": {"bonds_to_insulator_anions": 2.0, "bonds_to_insulator_cations": 0.0, "bonds_along_the_face": 0.0, "share_with_under_four_bonds": 0.0}, "largest_force_left_ev_angstrom": 0.123, "quench_ps": 13.8, "structure_from_learned_potential": {"lattice_angstrom": [[11.336, 0.0, 0.0], [0.0, 11.336, 0.0], [0.0, 0.0, 29.438]], "sites_fractional": [["Ga", 0.9647, 0.9914, 0.4841], ["Ga", 0.2756, 0.2656, 0.4832], ["Ga", 0.0076, 0.4528, 0.4861], ["Ga", 0.281, 0.7832, 0.4785], ["Ga", 0.5063, 0.9801, 0.4698], ["Ga", 0.7072, 0.1987, 0.4849], ["Ga", 0.4682, 0.4865, 0.4764], ["Ga", 0.7671, 0.7611, 0.4818], ["As", 0.1324, 0.3601, 0.4308], ["As", 0.3755, 0.1212, 0.434], ["As", 0.1231, 0.8871, 0.4381], ["As", 0.3654, 0.6273, 0.4293], ["As", 0.6216, 0.3675, 0.4392], ["As", 0.8646, 0.1256, 0.4336], ["As", 0.6379, 0.8609, 0.4259], ["As", 0.8823, 0.6072, 0.4424], ["Ga", 0.9976, 0.2458, 0.3845], ["Ga", 0.2468, 0.0024, 0.3855], ["Ga", 0.0019, 0.7456, 0.3898], ["Ga", 0.2444, 0.4976, 0.3833], ["Ga", 0.5001, 0.2491, 0.3861], ["Ga", 0.7505, 0.9994, 0.3824], ["Ga", 0.4988, 0.745, 0.3827], ["Ga", 0.7512, 0.4965, 0.3891], ["As", 0.125, 0.125, 0.337], ["As", 0.375, 0.375, 0.337], ["As", 0.125, 0.625, 0.337], ["As", 0.375, 0.875, 0.337], ["As", 0.625, 0.125, 0.337], ["As", 0.875, 0.375, 0.337], ["As", 0.625, 0.625, 0.337], ["As", 0.875, 0.875, 0.337], ["Ga", 0.0, 0.0, 0.2888], ["Ga", 0.25, 0.25, 0.2888], ["Ga", 0.0, 0.5, 0.2888], ["Ga", 0.25, 0.75, 0.2888], ["Ga", 0.5, 0.0, 0.2888], ["Ga", 0.75, 0.25, 0.2888], ["Ga", 0.5, 0.5, 0.2888], ["Ga", 0.75, 0.75, 0.2888], ["As", 0.125, 0.375, 0.2407], ["As", 0.375, 0.125, 0.2407], ["As", 0.125, 0.875, 0.2407], ["As", 0.375, 0.625, 0.2407], ["As", 0.625, 0.375, 0.2407], ["As", 0.875, 0.125, 0.2407], ["As", 0.625, 0.875, 0.2407], ["As", 0.875, 0.625, 0.2407], ["Ga", 0.0, 0.25, 0.1925], ["Ga", 0.25, 0.0, 0.1925], ["Ga", 0.0, 0.75, 0.1925], ["Ga", 0.25, 0.5, 0.1925], ["Ga", 0.5, 0.25, 0.1925], ["Ga", 0.75, 0.0, 0.1925], ["Ga", 0.5, 0.75, 0.1925], ["Ga", 0.75, 0.5, 0.1925], ["As", 0.125, 0.125, 0.1444], ["As", 0.375, 0.375, 0.1444], ["As", 0.125, 0.625, 0.1444], ["As", 0.375, 0.875, 0.1444], ["As", 0.625, 0.125, 0.1444], ["As", 0.875, 0.375, 0.1444], ["As", 0.625, 0.625, 0.1444], ["As", 0.875, 0.875, 0.1444], ["Ga", 0.9963, 0.0062, 0.0934], ["Ga", 0.2448, 0.258, 0.0976], ["Ga", 0.9988, 0.5058, 0.0949], ["Ga", 0.2459, 0.7549, 0.094], ["Ga", 0.5003, 0.9982, 0.0956], ["Ga", 0.7509, 0.2504, 0.0954], ["Ga", 0.4966, 0.5041, 0.0983], ["Ga", 0.7483, 0.7534, 0.0933], ["As", 0.1382, 0.3961, 0.0467], ["As", 0.3685, 0.1301, 0.0526], ["As", 0.1256, 0.885, 0.0434], ["As", 0.3765, 0.6261, 0.0473], ["As", 0.6248, 0.386, 0.0516], ["As", 0.8736, 0.1363, 0.043], ["As", 0.6237, 0.8823, 0.0433], ["As", 0.88, 0.6312, 0.044], ["Ga", 0.0266, 0.2591, 0.003], ["Ga", 0.2361, 0.0358, 0.9988], ["Ga", 0.9736, 0.7914, 0.9958], ["Ga", 0.2821, 0.4982, 0.9911], ["Ga", 0.4802, 0.2727, 0.0109], ["Ga", 0.7591, 0.9954, 0.9914], ["Ga", 0.5187, 0.7268, 0.0001], ["Ga", 0.7415, 0.5107, 0.9995], ["Hf", 0.3103, 0.0119, 0.8846], ["O", 0.9609, 0.7036, 0.572], ["Hf", 0.6126, 0.0031, 0.8817], ["O", 0.8988, 0.2446, 0.7745], ["O", 0.7621, 0.9848, 0.6018], ["O", 0.6166, 0.0657, 0.5025], ["Hf", 0.8554, 0.1985, 0.8402], ["Hf", 0.7988, 0.6091, 0.754], ["O", 0.188, 0.9566, 0.7088], ["O", 0.0096, 0.5668, 0.8741], ["O", 0.8984, 0.1737, 0.9071], ["O", 0.5738, 0.3291, 0.578], ["O", 0.7384, 0.7655, 0.76], ["O", 0.656, 0.8651, 0.9178], ["O", 0.5343, 0.6232, 0.8681], ["Hf", 0.6582, 0.698, 0.9116], ["O", 0.1181, 0.0096, 0.8899], ["O", 0.4269, 0.8532, 0.4996], ["Hf", 0.1481, 0.3784, 0.5785], ["O", 0.0293, 0.9183, 0.6186], ["O", 0.8629, 0.8873, 0.9735], ["Hf", 0.4128, 0.2894, 0.9129], ["O", 0.6691, 0.5369, 0.7106], ["O", 0.0258, 0.7622, 0.9355], ["O", 0.4567, 0.9177, 0.863], ["O", 0.6391, 0.6236, 0.9757], ["O", 0.0855, 0.1087, 0.7728], ["Hf", 0.4371, 0.4385, 0.5787], ["Hf", 0.1483, 0.9343, 0.7704], ["Hf", 0.3548, 0.6776, 0.8947], ["O", 0.0313, 0.5047, 0.6102], ["Al", 0.5957, 0.4307, 0.7486], ["O", 0.346, 0.8226, 0.6599], ["O", 0.2612, 0.2809, 0.7779], ["Hf", 0.7054, 0.2511, 0.9243], ["Hf", 0.5649, 0.4606, 0.8406], ["O", 0.3755, 0.3787, 0.509], ["O", 0.5606, 0.9, 0.5859], ["Hf", 0.9123, 0.2105, 0.5699], ["O", 0.5049, 0.9651, 0.7152], ["O", 0.1635, 0.7288, 0.6293], ["O", 0.9304, 0.6704, 0.79], ["O", 0.9615, 0.0525, 0.5437], ["Al", 0.9763, 0.2672, 0.6653], ["Hf", 0.3409, 0.6337, 0.7637], ["O", 0.6021, 0.7911, 0.6683], ["O", 0.0503, 0.3576, 0.7056], ["O", 0.6051, 0.1544, 0.6411], ["O", 0.8767, 0.865, 0.5074], ["O", 0.8272, 0.6004, 0.9247], ["O", 0.034, 0.3412, 0.9443], ["O", 0.1192, 0.1393, 0.9754], ["O", 0.8044, 0.3643, 0.8693], ["O", 0.4723, 0.7367, 0.9401], ["Al", 0.3025, 0.1638, 0.5791], ["O", 0.1251, 0.5039, 0.5258], ["O", 0.5541, 0.3259, 0.7931], ["O", 0.4242, 0.7924, 0.7608], ["O", 0.8609, 0.0306, 0.8185], ["Hf", 0.5075, 0.7497, 0.5489], ["O", 0.2569, 0.2015, 0.8936], ["O", 0.7954, 0.7479, 0.8634], ["Al", 0.4666, 0.8205, 0.6992], ["O", 0.7007, 0.4989, 0.7935], ["Hf", 0.9128, 0.4426, 0.9105], ["Hf", 0.4743, 0.9441, 0.792], ["O", 0.7993, 0.766, 0.6237], ["O", 0.4937, 0.1174, 0.7727], ["O", 0.5831, 0.3748, 0.8997], ["Hf", 0.8916, 0.6053, 0.629], ["O", 0.3278, 0.0034, 0.9499], ["O", 0.7454, 0.1977, 0.5471], ["O", 0.2497, 0.821, 0.8901], ["O", 0.7371, 0.5224, 0.6241], ["O", 0.2388, 0.7441, 0.5354], ["O", 0.465, 0.6576, 0.6071], ["O", 0.2223, 0.5732, 0.7068], ["O", 0.2497, 0.0523, 0.6125], ["O", 0.9659, 0.3366, 0.5299], ["O", 0.5385, 0.2199, 0.9557], ["O", 0.9352, 0.5827, 0.6973], ["O", 0.4439, 0.6494, 0.6981], ["Hf", 0.912, 0.0765, 0.7456], ["O", 0.6881, 0.1658, 0.8628], ["Hf", 0.8348, 0.8496, 0.8077], ["O", 0.2972, 0.9925, 0.8075], ["O", 0.4713, 0.5202, 0.7735], ["Hf", 0.9018, 0.8835, 0.5796], ["Al", 0.0747, 0.5101, 0.7164], ["O", 0.399, 0.3815, 0.8542], ["Hf", 0.1279, 0.6471, 0.5692], ["O", 0.1765, 0.7512, 0.7729], ["Al", 0.1, 0.8565, 0.8968], ["Hf", 0.4053, 0.2387, 0.8095], ["Hf", 0.1916, 0.9187, 0.6447], ["Hf", 0.0912, 0.6388, 0.8165], ["O", 0.0547, 0.2572, 0.6126], ["O", 0.2842, 0.619, 0.8302], ["O", 0.6677, 0.7355, 0.5294], ["O", 0.2758, 0.5685, 0.935], ["Hf", 0.3087, 0.6452, 0.6507], ["O", 0.3677, 0.3632, 0.9744], ["O", 0.0863, 0.4892, 0.7768], ["O", 0.6469, 0.9337, 0.8191], ["O", 0.0185, 0.797, 0.8509], ["O", 0.6993, 0.0761, 0.9425], ["O", 0.5103, 0.4553, 0.6433], ["Hf", 0.5916, 0.1215, 0.7122], ["Al", 0.6783, 0.8667, 0.6257], ["Hf", 0.5998, 0.0861, 0.5742], ["O", 0.9675, 0.9057, 0.7602], ["O", 0.8375, 0.2893, 0.6319], ["Hf", 0.0862, 0.287, 0.7794], ["O", 0.4874, 0.5684, 0.5303], ["O", 0.7925, 0.3857, 0.9609], ["Hf", 0.5931, 0.6101, 0.6569], ["O", 0.9639, 0.1279, 0.6865], ["O", 0.4388, 0.1192, 0.5592], ["O", 0.741, 0.0622, 0.7271], ["O", 0.4544, 0.1388, 0.8699], ["O", 0.1994, 0.2231, 0.5361], ["Al", 0.9265, 0.6978, 0.8928], ["O", 0.3117, 0.3143, 0.5997], ["Hf", 0.0783, 0.1837, 0.9079], ["O", 0.614, 0.3097, 0.7067], ["O", 0.2638, 0.5293, 0.5974], ["O", 0.0384, 0.2719, 0.8464], ["Hf", 0.6581, 0.3341, 0.6377]]}, "structure_after_r2scan": {"lattice_angstrom": [[11.336, 0.0, 0.0], [0.0, 11.336, 0.0], [0.0, 0.0, 29.438]], "sites_fractional": [["Ga", 0.9625, 0.9849, 0.4862], ["Ga", 0.2712, 0.2583, 0.4827], ["Ga", 0.0058, 0.45, 0.4863], ["Ga", 0.281, 0.7793, 0.479], ["Ga", 0.5042, 0.9818, 0.4705], ["Ga", 0.7078, 0.1975, 0.4851], ["Ga", 0.4676, 0.4814, 0.4785], ["Ga", 0.7598, 0.7584, 0.4829], ["As", 0.1316, 0.3592, 0.4308], ["As", 0.3736, 0.1191, 0.4332], ["As", 0.1213, 0.8824, 0.4397], ["As", 0.3682, 0.6246, 0.4305], ["As", 0.621, 0.3653, 0.4398], ["As", 0.8662, 0.1226, 0.4349], ["As", 0.637, 0.8628, 0.4264], ["As", 0.8791, 0.6055, 0.4433], ["Ga", 0.9967, 0.2446, 0.3847], ["Ga", 0.2443, 0.999, 0.3857], ["Ga", 0.9994, 0.7433, 0.3902], ["Ga", 0.2449, 0.4975, 0.3837], ["Ga", 0.4992, 0.2483, 0.3861], ["Ga", 0.751, 0.9996, 0.3827], ["Ga", 0.499, 0.745, 0.3832], ["Ga", 0.7495, 0.4953, 0.3891], ["As", 0.125, 0.125, 0.337], ["As", 0.375, 0.375, 0.337], ["As", 0.125, 0.625, 0.337], ["As", 0.375, 0.875, 0.337], ["As", 0.625, 0.125, 0.337], ["As", 0.875, 0.375, 0.337], ["As", 0.625, 0.625, 0.337], ["As", 0.875, 0.875, 0.337], ["Ga", 0.0, 0.0, 0.2888], ["Ga", 0.25, 0.25, 0.2888], ["Ga", 0.0, 0.5, 0.2888], ["Ga", 0.25, 0.75, 0.2888], ["Ga", 0.5, 0.0, 0.2888], ["Ga", 0.75, 0.25, 0.2888], ["Ga", 0.5, 0.5, 0.2888], ["Ga", 0.75, 0.75, 0.2888], ["As", 0.125, 0.375, 0.2407], ["As", 0.375, 0.125, 0.2407], ["As", 0.125, 0.875, 0.2407], ["As", 0.375, 0.625, 0.2407], ["As", 0.625, 0.375, 0.2407], ["As", 0.875, 0.125, 0.2407], ["As", 0.625, 0.875, 0.2407], ["As", 0.875, 0.625, 0.2407], ["Ga", 0.0, 0.25, 0.1925], ["Ga", 0.25, 0.0, 0.1925], ["Ga", 0.0, 0.75, 0.1925], ["Ga", 0.25, 0.5, 0.1925], ["Ga", 0.5, 0.25, 0.1925], ["Ga", 0.75, 0.0, 0.1925], ["Ga", 0.5, 0.75, 0.1925], ["Ga", 0.75, 0.5, 0.1925], ["As", 0.125, 0.125, 0.1444], ["As", 0.375, 0.375, 0.1444], ["As", 0.125, 0.625, 0.1444], ["As", 0.375, 0.875, 0.1444], ["As", 0.625, 0.125, 0.1444], ["As", 0.875, 0.375, 0.1444], ["As", 0.625, 0.625, 0.1444], ["As", 0.875, 0.875, 0.1444], ["Ga", 0.9961, 0.0059, 0.0931], ["Ga", 0.2452, 0.2573, 0.0977], ["Ga", 0.9991, 0.505, 0.0953], ["Ga", 0.2456, 0.7546, 0.0941], ["Ga", 0.5001, 0.9983, 0.096], ["Ga", 0.7517, 0.2496, 0.0955], ["Ga", 0.495, 0.5056, 0.0986], ["Ga", 0.7481, 0.7536, 0.0932], ["As", 0.1366, 0.3936, 0.0471], ["As", 0.3702, 0.13, 0.0531], ["As", 0.1266, 0.8845, 0.0436], ["As", 0.3735, 0.6245, 0.0475], ["As", 0.6249, 0.3868, 0.0531], ["As", 0.8715, 0.1335, 0.0423], ["As", 0.621, 0.881, 0.0439], ["As", 0.881, 0.6301, 0.0448], ["Ga", 0.0261, 0.2547, 0.0034], ["Ga", 0.2387, 0.0354, 0.9994], ["Ga", 0.9735, 0.7891, 0.9969], ["Ga", 0.2793, 0.4933, 0.9915], ["Ga", 0.4806, 0.2752, 0.0125], ["Ga", 0.7543, 0.9913, 0.9914], ["Ga", 0.5173, 0.7253, 0.0011], ["Ga", 0.741, 0.5102, 0.0012], ["Hf", 0.314, 0.0063, 0.8861], ["O", 0.966, 0.7022, 0.5726], ["Hf", 0.6151, 0.0018, 0.882], ["O", 0.8999, 0.2381, 0.7755], ["O", 0.7545, 0.9776, 0.6012], ["O", 0.6113, 0.0709, 0.5034], ["Hf", 0.8613, 0.1906, 0.8418], ["Hf", 0.7964, 0.6027, 0.7537], ["O", 0.1853, 0.953, 0.7108], ["O", 0.0105, 0.5664, 0.8761], ["O", 0.9083, 0.1579, 0.9072], ["O", 0.5646, 0.2965, 0.5808], ["O", 0.7337, 0.7573, 0.7604], ["O", 0.6525, 0.8653, 0.921], ["O", 0.5348, 0.6213, 0.8695], ["Hf", 0.6575, 0.6988, 0.9133], ["O", 0.1229, 0.0059, 0.8919], ["O", 0.422, 0.857, 0.4987], ["Hf", 0.1443, 0.3718, 0.5775], ["O", 0.0157, 0.9036, 0.6259], ["O", 0.8574, 0.88, 0.9767], ["Hf", 0.4179, 0.2854, 0.9139], ["O", 0.664, 0.5329, 0.7105], ["O", 0.025, 0.7631, 0.9366], ["O", 0.46, 0.9133, 0.8639], ["O", 0.6397, 0.6244, 0.9779], ["O", 0.0847, 0.102, 0.7743], ["Hf", 0.4323, 0.416, 0.5782], ["Hf", 0.146, 0.9286, 0.7721], ["Hf", 0.3554, 0.6731, 0.8952], ["O", 0.0321, 0.5013, 0.6096], ["Al", 0.5934, 0.4259, 0.7486], ["O", 0.3401, 0.8155, 0.665], ["O", 0.2611, 0.2755, 0.7783], ["Hf", 0.7078, 0.2517, 0.9248], ["Hf", 0.5572, 0.4603, 0.8396], ["O", 0.3747, 0.3676, 0.5091], ["O", 0.5504, 0.8945, 0.5848], ["Hf", 0.9123, 0.2048, 0.5702], ["O", 0.5057, 0.9564, 0.7179], ["O", 0.1666, 0.7227, 0.6282], ["O", 0.9244, 0.6613, 0.7923], ["O", 0.9621, 0.0434, 0.5466], ["Al", 0.9749, 0.2609, 0.6657], ["Hf", 0.3372, 0.6282, 0.7633], ["O", 0.6013, 0.787, 0.6688], ["O", 0.0466, 0.3533, 0.7059], ["O", 0.6041, 0.1431, 0.6442], ["O", 0.8706, 0.8607, 0.5086], ["O", 0.8269, 0.6025, 0.9265], ["O", 0.0336, 0.3374, 0.9452], ["O", 0.1232, 0.139, 0.9764], ["O", 0.815, 0.3568, 0.8731], ["O", 0.4709, 0.7327, 0.9413], ["Al", 0.2909, 0.149, 0.5783], ["O", 0.126, 0.5005, 0.525], ["O", 0.5471, 0.3217, 0.7928], ["O", 0.4241, 0.7836, 0.7621], ["O", 0.8625, 0.0236, 0.8201], ["Hf", 0.4926, 0.7458, 0.5485], ["O", 0.2635, 0.1961, 0.8922], ["O", 0.7955, 0.7513, 0.8655], ["Al", 0.4673, 0.8118, 0.7007], ["O", 0.6983, 0.4915, 0.7934], ["Hf", 0.9151, 0.4448, 0.9133], ["Hf", 0.4742, 0.9362, 0.7926], ["O", 0.7862, 0.7533, 0.62], ["O", 0.4928, 0.1104, 0.7754], ["O", 0.5857, 0.3708, 0.8981], ["Hf", 0.893, 0.6007, 0.6284], ["O", 0.3331, 0.0019, 0.9516], ["O", 0.7483, 0.1979, 0.5469], ["O", 0.2525, 0.8176, 0.8924], ["O", 0.7423, 0.5111, 0.6255], ["O", 0.2597, 0.7308, 0.5377], ["O", 0.4634, 0.663, 0.6091], ["O", 0.2209, 0.5671, 0.7067], ["O", 0.2346, 0.0374, 0.6109], ["O", 0.9697, 0.3337, 0.5317], ["O", 0.5454, 0.2258, 0.9583], ["O", 0.9349, 0.58, 0.6971], ["O", 0.4459, 0.6402, 0.6982], ["Hf", 0.9119, 0.0707, 0.7462], ["O", 0.6935, 0.1635, 0.8636], ["Hf", 0.8291, 0.8454, 0.8075], ["O", 0.297, 0.9848, 0.8092], ["O", 0.4691, 0.5174, 0.775], ["Hf", 0.8974, 0.8784, 0.5813], ["Al", 0.0737, 0.5054, 0.7163], ["O", 0.3971, 0.3774, 0.8556], ["Hf", 0.1323, 0.6412, 0.5687], ["O", 0.174, 0.7447, 0.7736], ["Al", 0.1028, 0.8531, 0.8974], ["Hf", 0.4026, 0.2324, 0.8112], ["Hf", 0.1841, 0.9078, 0.6471], ["Hf", 0.0888, 0.6329, 0.8171], ["O", 0.0535, 0.2528, 0.6133], ["O", 0.283, 0.6147, 0.831], ["O", 0.6521, 0.7282, 0.5271], ["O", 0.2756, 0.5663, 0.9359], ["Hf", 0.3118, 0.6389, 0.6507], ["O", 0.3665, 0.3595, 0.9753], ["O", 0.0854, 0.4844, 0.7768], ["O", 0.649, 0.9272, 0.8198], ["O", 0.0217, 0.7928, 0.8517], ["O", 0.6998, 0.0764, 0.943], ["O", 0.5147, 0.4505, 0.6395], ["Hf", 0.5899, 0.1141, 0.7144], ["Al", 0.668, 0.8601, 0.623], ["Hf", 0.5915, 0.0894, 0.5748], ["O", 0.9646, 0.8988, 0.761], ["O", 0.8355, 0.278, 0.6328], ["Hf", 0.0859, 0.2815, 0.7792], ["O", 0.4848, 0.5539, 0.5344], ["O", 0.7933, 0.385, 0.9631], ["Hf", 0.5969, 0.6067, 0.6545], ["O", 0.9651, 0.1227, 0.6876], ["O", 0.428, 0.1048, 0.5597], ["O", 0.7391, 0.0588, 0.731], ["O", 0.4622, 0.1337, 0.8731], ["O", 0.193, 0.2139, 0.535], ["Al", 0.9264, 0.6985, 0.8936], ["O", 0.3048, 0.2989, 0.5999], ["Hf", 0.0839, 0.1809, 0.9078], ["O", 0.6119, 0.3045, 0.7073], ["O", 0.2648, 0.5182, 0.5977], ["O", 0.0449, 0.2657, 0.8463], ["Hf", 0.6566, 0.3231, 0.6393]]}, "definitions": "The barrier for holes is the channel's valence edge less the insulator's, and that for electrons is the insulator's conduction edge less the channel's. By our own rule, the glass's valence edge passes over one filled level for every 20 anions, which in oxides usually puts it 0.2 to 0.7 eV under the highest, and with nitrogen can put it further. Its conduction edge passes over up to as many empty levels that are spread over fewer than ten atoms.", "run_times": ["r²SCAN and HSE06 on the channel's crystal in our DFT code (8 atoms): 46 s on 16 vCPUs (Intel Xeon).", "melt, quench and vibrations of the glass with PET-MAD, 6 runs (116 atoms): 1,861 to 2,797 s each on 4 vCPUs (AMD EPYC).", "r²SCAN relaxation of the glass in our DFT code, 6 runs (116 atoms): 190 to 754 s each on 16 vCPUs (AMD EPYC, Intel Xeon).", "levels of the glass in our DFT code, once with HSE06 and twice with dielectric-dependent PBE0, 6 runs (116 atoms): 586 to 992 s each on 16 vCPUs (AMD EPYC, Intel Xeon).", "melt and quench of the insulator on the channel with PET-MAD, 10 runs (216 atoms): 429 to 3,243 s each on 16 vCPUs (AMD EPYC, Intel Xeon).", "r²SCAN relaxation of the stack in our DFT code, 10 runs (216 atoms): 249 to 667 s each on 16 vCPUs (AMD EPYC, Intel Xeon)."]}